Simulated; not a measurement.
{"formula": "Co5Al3", "space_group": "Cmmm", "property": "surface energy and work function", "of": {"face": "(1 1 0)", "terminations": ["CoAl, with CoAl at 1.17 Å and 2 Co at 2.32 Å beneath it as cut", "CoAl, with 2 Co at 1.14 Å beneath it as cut"]}, "method": {"name": "r²SCAN on a slab", "program": "dft", "known_error": "In our r²SCAN tests on four faces of Fe and Ni, work functions were 0.25 to 1.0 eV too low, and Fe's mean surface energy matched measurement; other magnets' are untested."}, "notes": ["The slab was started in the crystal's magnetic order, and no other was tried at the face.", "The surface stress is rough: in our test on one face of a metal, it went from 0.8 to 1.9 N/m with the mesh and the thickness.", "The moments are sizes, for each element's outermost atoms, however deep those lie. Each is within a sphere whose radius is about 0.4 of its atom's shortest bond, so a change in that bond at the face changes the value by that alone.", "The slab's two sides differ, so its energy and stress are their means, and any pair of numbers is in the order of the terminations.", "The slab is bare and stoichiometric. A learned potential (PET-OMat) chose its cut and starting positions, from which r²SCAN relaxed it, with its middle held. A reconstruction may have been missed, and no other thickness was tried.", "The remaining notes are on the crystal's structure and ground state.", "r²SCAN puts the magnetic metals Cr, Fe and Co too low in energy beside many of their compounds, so one that has been made can seem unstable, most of all where that element is among its competing phases.", "r²SCAN can give a metal moments that are too large, or that the real one lacks, and can choose the wrong order."], "values": {"mean_surface_energy_J_per_m2": 2.52, "work_function_eV": [4.36, 4.37], "mean_tensile_surface_stress_averaged_over_directions_N_per_m": 1.7, "outer_atoms_move_out_from_slab_middle_A": [{"Al": -0.01, "Co": -0.15}, {"Al": -0.04, "Co": -0.12}], "moment_within_spheres_of_topmost_atoms_μB": [{"Co": 1.54}, {"Co": 1.69}], "their_moment_within_spheres_in_the_crystal_μB": [{"Co": 1.1}, {"Co": 1.18}]}, "structure": {"cell": {"a": 5.672, "b": 8.022, "c": 4.015}, "sites": [["Co", "2a", 0, 0, 0], ["Co", "4e", 0.25, 0.25, 0], ["Co", "4h", 0.2416, 0, 0.5], ["Al", "2b", 0.5, 0, 0], ["Al", "4j", 0, 0.2516, 0.5]], "relaxed_in": "r²SCAN", "starting_structure": "a calculated one from the Alexandria database", "slab": {"atoms": 24, "thickness_A": 13.9, "surface_cell": {"a": 4.01, "b": 4.91, "gamma": 90.0}}}, "ground_state": {"method": "r²SCAN", "program": "dft", "energy_above_hull_meV_per_atom": 26, "magnetic_order": "ferromagnetic"}, "notes_on_the_results": {"notes": ["The cut breaks 40.6 Co–Al (2.46 to 2.84 Å), 20.3 Co–Co (2.46 to 2.84 Å) and 15.2 Al–Al (2.83 to 2.84 Å) bonds per nm², for the two new faces together.", "Another cut of this face gives 2.55 J/m²."]}, "run_times": {"this_property": ["The learned potential PET-OMat, first guess at the structure, which DFT may not use (8 atoms): 10 s on 4 vCPUs (AMD EPYC).", "The learned potential PET-OMat, screening and relaxations of candidate slabs, 3 runs (at most 96 atoms): from 23 s (1 face) to 2.4 min (12 faces) on 16 vCPUs, summing to 3.7 min.", "r²SCAN relaxation in a fixed cell, 2 runs (24 atoms, spin-polarised, cell with vacuum, 5 steps): 2.1 min (72 k-points) and 2.5 min (64 k-points) on 16 vCPUs (Intel Xeon).", "r²SCAN single point, 3 runs (spin-polarised): from 18 s (8 atoms, 2,156 k-points) to 1.8 min (24 atoms, 121 k-points, cell with vacuum) on 16 vCPUs, summing to 3.1 min.", "r²SCAN single point, 3 runs (spin-polarised): from 52 s (8 atoms, 2,057 k-points) to 2.9 min (16 atoms, 1,078 k-points) on 4 vCPUs (Intel Xeon 6975P-C), summing to 5.0 min.", "r²SCAN single point, 2 runs (spin-polarised, cell with vacuum): 57 s (24 atoms, 140 k-points) and 2.0 min (48 atoms, 77 k-points) on 16 vCPUs.", "r²SCAN relaxation in a fixed cell (48 atoms, 40 k-points, spin-polarised, cell with vacuum, 5 steps): 6 s on one H100 GPU.", "r²SCAN relaxation in a fixed cell (24 atoms, 63 k-points, spin-polarised, cell with vacuum, 6 steps): 8.7 min on 4 vCPUs (AMD EPYC 7R43).", "Together these used 4.7 vCPU-hours and 6 s of an H100.", "These runs were for 4 cuts of its faces together."]}}